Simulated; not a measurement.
{"formula": "Tl2ThCl6", "space_group": "P2_1/c", "property": "Bader charges", "method": {"name": "r²SCAN+rVV10, with Bader's analysis of the density", "program": "our DFT code", "known_error": "In our tests on over 100 crystals, our DFT code's and VASP's mean charges of an element differed by 0.01 e in the median, and by about 0.3 e at most, in perchlorates, where our DFT code's match a calculation with all the electrons."}, "notes": ["A Bader charge is not an oxidation state: in a salt it's usually smaller, and in an alloy it also counts how the atoms share the space.", "Our own script averages the atoms' charges, and gives any maximum of the density on a bond between two like atoms of a non-metal or metalloid to those atoms.", "The values leave out spin–orbit coupling.", "The remaining notes are on the crystal's structure and ground state.", "Without spin–orbit coupling, the gap in r²SCAN+rVV10 of a halide of Tl or Pb is typically about 10% too narrow.", "With spin–orbit coupling a gap in r²SCAN+rVV10 is usually too narrow, so it needn't be nearer the real one than the gap without."], "caution": "The crystal's structure or ground state is in some doubt; see the notes after the results.", "values": {"mean_charges_e": {"Tl": 0.77, "Th": 2.59, "Cl": -0.69}, "mean_basin_volumes_Å3": {"Tl": 31.2, "Th": 19.7, "Cl": 33.1}}, "structure": {"cell": {"a": 7.109, "b": 7.843, "c": 12.179, "beta": 123.72}, "sites": [["Tl", "4e", 0.2751, 0.0802, 0.7476], ["Th", "2a", 0, 0, 0], ["Cl", "4e", 0.1657, 0.0204, 0.2581], ["Cl", "4e", 0.2287, 0.7079, 0.0436], ["Cl", "4e", 0.3554, 0.1823, 0.0419]], "relaxed_in": "r²SCAN+rVV10", "starting_structure": "a calculated one from the Alexandria database"}, "ground_state": {"method": "r²SCAN+rVV10", "program": "our DFT code", "energy_above_hull_meV_per_atom": 60, "magnetic_order": "none"}, "notes_on_the_results": {"notes": ["The remaining notes are on the crystal's structure and ground state.", "The crystal's relaxation moved far from the starting structure.", "The crystal lies 60 meV per atom above another structure of this formula, one built by analogy with a form of In₂ThBr₆, in space group C2/c."]}, "run_times": {"this_property": ["Our DFT code, r²SCAN+rVV10 single point with Bader charges (18 atoms, 72 k-points): 15 s on 16 vCPUs (Intel Xeon)."]}}